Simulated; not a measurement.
{"formula": "ZnGeAsP", "space_group": "R3m", "property": "Seebeck coefficient against doping and temperature", "of": {"carriers": "holes"}, "method": {"name": "Boltzmann equation at a constant relaxation time, on HSE06's bands with spin–orbit coupling", "program": "The DFT code and BoltzTraP2 26.3.1", "known_error": "In our tests on five undoped semimetals at 300 K, it had the wrong sign in two, and missed the measured coefficients by 8 to 79 μV/K, while it gave another, Fe₂VAl, a false gap of about 1 eV. In later tests with the DFT code on ScAs and WSi₂, whose bands overlap by over 1 eV, it had the right signs, and missed their small coefficients by up to 7 μV/K. In our tests on 16 doped crystals with gaps under 1 eV in r²SCAN, it missed 66 measured coefficients by 20 μV/K in the median, and nine in ten by under 70. Our tests had bands that were fitted to HSE06's levels at fewer k-points."}, "notes": ["The undoped values hang on the gap, and the coefficient above all on the assumption that electrons and holes have the same relaxation time.", "Each mass is that of one parabolic band with as many holes and the same conductivity or Seebeck coefficient. Those are of the holes alone, and count the undoped crystal's own among them.", "The values without an axis are for grains of all orientations side by side.", "While one sign of carrier conducts, the coefficient depends on how the relaxation time changes with energy, and not on its length. The second set of values has scattering in proportion to the density of states, which in doped crystals missed measurements by more, nearly always falling short, and sometimes had the wrong sign.", "The highest power factor is sought among the dopings of 10¹⁷ to 10²¹ per cm³ that give the coefficient the carriers' own sign, and leave the Fermi level within 0.5 eV of the gap.", "Doping only moves the Fermi level in the static crystal's bands, which is crude at 10²¹ per cm³. Phonon drag and polarons are left out, and whether the crystal can be so doped or so heated isn't calculated."], "caution": "Some of these results are doubtful; see the notes after them.", "values": {"net_doping_per_cm3": [1e+18, 1e+19, 1e+20, 1e+21], "seebeck_coefficient_microvolt_per_K": {"300 K": [-8, 170, 110, 29], "600 K": [-27, 63, 172, 57], "900 K": [-56, -11, 178, 83]}, "seebeck_coefficient_with_scattering_by_density_of_states_microvolt_per_K": {"300 K": [-126, -101, 56, 6], "600 K": [-95, -112, -11, 20], "900 K": [-75, -84, -76, 33]}, "seebeck_coefficient_by_axis_microvolt_per_K": {"a": {"300 K": [-3, 172, 110, 30], "600 K": [-20, 70, 173, 58], "900 K": [-44, 1, 182, 84]}, "c": {"300 K": [-36, 157, 106, 21], "600 K": [-61, 20, 162, 44], "900 K": [-112, -74, 146, 70]}}, "conductivity_over_relaxation_time_1e18_per_ohm_m_s": {"300 K": [0.62, 0.9, 6.6, 55], "600 K": [2.0, 1.9, 6.6, 53], "900 K": [4.2, 4.0, 7.0, 51]}, "conductivity_over_relaxation_time_by_axis_1e18_per_ohm_m_s": {"a": {"300 K": [0.79, 1.2, 8.6, 73], "600 K": [2.5, 2.5, 8.6, 71], "900 K": [5.2, 5.0, 9.2, 68]}, "c": {"300 K": [0.28, 0.37, 2.6, 18], "600 K": [0.96, 0.87, 2.5, 17], "900 K": [2.1, 1.9, 2.7, 16]}}, "undoped_seebeck_coefficient_microvolt_per_K": {"300 K": -42, "600 K": -36, "900 K": -60}, "undoped_seebeck_coefficient_with_scattering_by_density_of_states_microvolt_per_K": {"300 K": -119, "600 K": -93, "900 K": -74}, "undoped_seebeck_coefficient_by_axis_microvolt_per_K": {"a": {"300 K": -37, "600 K": -30, "900 K": -49}, "c": {"300 K": -67, "600 K": -69, "900 K": -116}}, "undoped_conductivity_over_relaxation_time_1e18_per_ohm_m_s": {"300 K": 0.66, "600 K": 2.0, "900 K": 4.2}, "undoped_conductivity_over_relaxation_time_by_axis_1e18_per_ohm_m_s": {"a": {"300 K": 0.83, "600 K": 2.6, "900 K": 5.3}, "c": {"300 K": 0.3, "600 K": 0.98, "900 K": 2.1}}, "undoped_carriers_of_each_sign_per_cm3": {"300 K": 2e+18, "600 K": 7.2e+18, "900 K": 1.8e+19}, "fermi_level_below_the_valence_band_top_eV": {"300 K": [-0.02, 0.02, 0.12, 0.39], "600 K": [-0.07, -0.04, 0.09, 0.38], "900 K": [-0.11, -0.08, 0.05, 0.37]}, "conductivity_mass_in_electron_masses": {"300 K": [0.36, 0.38, 0.43, 0.52], "600 K": [0.42, 0.42, 0.44, 0.53], "900 K": [0.45, 0.45, 0.46, 0.55]}, "seebeck_mass_in_electron_masses": {"300 K": [0.6, 0.66, 0.87, 0.96], "600 K": [0.82, 0.83, 0.89, 0.96], "900 K": [0.89, 0.89, 0.91, 0.96]}, "highest_power_factor_over_relaxation_time_1e10_W_per_m_K2_s": {"300 K": 8.0, "600 K": 23, "900 K": 40}, "doping_at_that_power_factor_per_cm3": {"300 K": 1e+20, "600 K": 3e+20, "900 K": 4e+20}, "seebeck_coefficient_at_that_power_factor_microvolt_per_K": {"300 K": 104, "600 K": 118, "900 K": 126}, "gap_of_these_bands_eV": 0.01}, "structure": {"cell": {"a": 3.927, "c": 19.224}, "sites": [["Zn", "3a", 0, 0, 0], ["Ge", "3a", 0, 0, 0.4774], ["As", "3a", 0, 0, 0.8661], ["P", "3a", 0, 0, 0.3593]], "relaxed_in": "r²SCAN", "starting_structure": "a calculated one from the Alexandria database"}, "ground_state": {"method": "r²SCAN", "program": "dft", "energy_above_hull_meV_per_atom": 48, "magnetic_order": "none"}, "notes_on_the_results": {"notes": ["Those differ slightly, which adds to the error of any difference between the runs, and can by itself fail a check.", "HSE06's levels were calculated at every k-point. A rough fit to them, from r²SCAN's bands, served only to choose the first of those k-points.", "The bands have next to no gap or overlap, against an overlap of 0.02 eV in r²SCAN with spin–orbit coupling. A narrow gap or an overlap can change much with the method, and these results with it.", "Within 0.3 eV of their top, the valence bands have maxima at a point near k = (0, 0, 0.17) (2 valleys). Here k is in the reciprocal axes of the conventional cell. Valleys with a barrier of under 15 meV between them count as one. Where two bands cross, the interpolation can make the crossing look like a valley.", "The sums count the calculated bands' states within 1.2 eV of the band edges, with BoltzTraP2's limit on the Fermi function's argument (fd._FD_XMAX) set to 60. For the second set, our script finds the mean squared velocity at each energy in bins of 0.005 meV, on up to eight randomly shifted k-meshes.", "BoltzTraP2 interpolated the bands from 274 k-points that symmetry leaves distinct, and misses further points near the edges by about 3 meV. As a check, the sums were repeated with those further points in the interpolation, and on a coarser mesh of the interpolated bands, each time with other random shifts. That changes the given tables of Seebeck coefficients and conductivities by 10% or less, with a coefficient's size taken as at least 86 μV/K and at most 500.", "If the real crystal has a gap, even HSE06 may leave it too narrow or closed, since the structure was relaxed without one, which can move the bonds that set it.", "The undoped crystal's own electrons and holes change the coefficient by 10 μV/K or more up to 10¹⁹ per cm³ at 300 K, up to 10²⁰ at 600 K and up to 10²⁰ at 900 K, and the second set's often at heavier doping and lower temperature too. Those values, of which some even have their sign reversed, hang on the gap, and on giving electrons and holes the same relaxation time.", "The remaining notes are on the crystal's structure and ground state.", "Another structure of this formula, one from the Materials Project in space group I2_12_12_1, lies 41 meV per atom below the crystal.", "The ground state's bands, in r²SCAN, touch or overlap only slightly, and that functional can close a real gap."]}, "run_times": {"this_property": ["r²SCAN+SOC single point with band energies, 6 runs (4 atoms, 784 k-points): from 9 s (bands at 16 k-points) to 22 s (bands at 237 k-points) on 16 vCPUs (AMD EPYC), summing to 81 s.", "Gaussian-process model of a hybrid's correction to the bands, 5 runs: 2 s each on 4 vCPUs (AMD EPYC), summing to 10 s.", "HSE06+SOC single point with band energies, 4 runs (4 atoms, 108 k-points, light settings): from 70 s to 83 s (both of those: bands at 20 k-points) on 16 vCPUs (AMD EPYC), summing to 5.3 min.", "HSE06+SOC single point with band energies, 3 runs (4 atoms, 108 k-points, light settings): from 12 min (bands at 5 k-points) to 32 min (bands at 177 k-points) on 16 vCPUs (Intel Xeon), summing to 72 min.", "BoltzTraP2, band interpolation and Boltzmann transport, 3 runs (4 atoms, 8 bands): from 40 s (302 irreducible k-points) to 77 s (274 irreducible k-points) on 4 vCPUs, summing to 2.9 min.", "BoltzTraP2, band interpolation and search for valleys (4 atoms, 8 bands, 274 irreducible k-points): 34 s on 4 vCPUs (Intel Xeon).", "Together these used 21 vCPU-hours."]}}